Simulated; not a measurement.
{"formula": "Sc2RuSn2", "space_group": "C2/m", "property": "optical response and colour of a metal", "method": {"name": "r²SCAN", "program": "dft", "known_error": "In our tests on 21 metals, its reflectance near 633 nm missed the measured one by 4 percentage points in the median, but by 19 to 28 in copper, TiN and AuAl₂, and in an earlier test by 38 in VN."}, "notes": ["The spectrum is that of independent particles, without local fields or spin–orbit coupling. The free electrons' damping isn't calculated, but taken as 0.1 eV. The transitions between bands are smeared by 0.1 eV, and their lifetimes, which would smooth peaks and dips, are left out.", "A reflectance is a flat surface's at normal incidence, and the colour is that of its mirror reflection in daylight. They and ε are means over polarisations. The film is free-standing and has that mean ε, and the sunlight is AM1.5G. The sphere is far smaller than the wavelength, and a value for a range is a mean over photon energy.", "The lowest plasmon is taken as the first energy at which ε₁ rises through zero with an ε₂ under 2, or under 5 if that zero is sharp. The strongest peak of energy loss can lie far higher. Over 8 eV ε₁ often grazes zero, so the plasmon can be many eV wide, and another zero could have counted. Its energy hasn't been tested against measurement."], "structure": {"cell": {"a": 10.436, "b": 4.283, "c": 10.554, "beta": 114.6}, "sites": [["Sc", "4i", 0.0092, 0, 0.1739], ["Sc", "4i", 0.1796, 0, 0.6339], ["Ru", "4i", 0.284, 0, 0.1793], ["Sn", "4i", 0.3453, 0, 0.9518], ["Sn", "4i", 0.4567, 0, 0.612]], "relaxed_in": "r²SCAN", "starting_structure": "a guess, made by putting other elements into a known structure and scaling its cell"}, "values": {"unscreened_plasma_energy_of_free_electrons_eV": 2.78, "least_unscreened_plasma_energy_over_polarisations_eV": 1.91, "polarisation_of_plasmon_and_onset": "in the direction in which the crystal conducts best", "lowest_plasmon_eV": 14.99, "interband_onset_eV": null, "reflectance_percent": {"450 nm": 45, "550 nm": 51, "633 nm": 53, "650 nm": 53}, "permittivity_at_633_nm": {"ε1": 2.1, "ε2": 20}, "interband_ε2": {"0.5 eV": 44, "0.75 eV": 32, "1 eV": 28, "1.25 eV": 27, "1.5 eV": 23, "2 eV": 19, "3 eV": 13, "5 eV": 8.6}, "colour_CIELAB": {"L*": 77, "a*": 0, "b*": 5, "C*": 5}, "sunlight_absorbed_by_an_opaque_piece_percent": 47, "daylight_through_a_10_nm_film_percent": 25, "width_of_hyperbolic_range_eV": 0.0, "absorption_of_a_small_sphere_in_water_um2_per_um3": {"400 to 700 nm": 15, "700 to 1350 nm": 5.1}, "mean_interband_ε2_from_800_to_2500_nm": 30}, "ground_state": {"method": "r²SCAN", "program": "dft", "energy_above_hull_meV_per_atom": 96, "magnetic_order": "none"}, "notes_on_the_results": {"notes": ["The free electrons' plasma energy is 2.78 eV (3.8 along b, 2.2 at 7° from a and 1.9 nearly perpendicular to the ab plane). The plasmon is given for light polarised in the direction in which the crystal conducts best. That polarisation's ε₁ first rises through zero at 0.92 eV, but with an ε₂ of 27 that is too damped to count as a plasmon. The lowest zero that is sharp, or has little loss, is the plasmon at 14.99 eV.", "For light polarised in the direction in which the crystal conducts best, the ε₂ of the transitions between bands is already over 1 at 0.3 eV, the lowest energy that is looked at, so no onset is given. A clear window, in which it stays under 1 just above the plasmon, is looked for only where the plasmon lies under 5 eV.", "At 633 nm, by axis, ε is −1.8 + 16i along b, −0.39 + 21i at 22° from c and 8.7 + 21i at 47° from a. Depending on the polarisation, the reflectance runs from 50 to 55%, a contrast of 5 points.", "The absorption of a small sphere of it in water has no strong, clear peak between 0.5 and 5 eV, but rises to 59 μm² per μm³ by 5 eV. The sphere's plasmon needs ε₁ near −3.5 and a small ε₂.", "From 1.69 eV to 3.04 eV, ε₁ is negative for one polarisation and positive for another, and that is the widest of several such stretches. But to count as hyperbolic it has to be larger in size than ε₂ in both, and no such range is 0.05 eV wide. Within that stretch it comes nearest at 2.68 eV, where ε is −2.3 + 16i at 6° from c and 2.3 + 11i along b."]}, "run_times": {"this_property": ["r²SCAN single point with independent-particle optics (10 atoms, 288 k-points, 144-point k-mesh for the optics, 159 bands, k·p interpolation between the k-points): 40 s on 16 vCPUs (AMD EPYC)."]}}